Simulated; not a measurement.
{"formula": "Ti8CuSb2", "space_group": "C2/m", "property": "relaxed structure and formation energy", "method": {"name": "r²SCAN", "program": "dft", "known_error": "On alloys and other crystals with few anions or none in our tests, it missed measured formation enthalpies by 0.05 eV per atom and volumes by 1.5% on average. Its competing phases and elements may have used any of our builds. Put on one zero, their energies agreed within 0.13 meV per atom in nine of ten, but about one magnetic run in fifty ended in another state."}, "notes": ["A learned potential took the relaxation's first steps, and DFT finished it. No distortion of lower symmetry was looked for, except any that an order of spins or orbitals brings, so the crystal may be unstable against one.", "The values with spin–orbit coupling rest on a further run, with no atom moved and the spins started along c. All the others leave it out.", "The hull is built from a list of measured and predicted phases of these elements, in the same method. Most of those were relaxed by a learned potential and then loosely by DFT, which in a few left the potential's cell as it was.", "In our tests the cohesive energies of 22 transition metals missed by 0.4 eV per atom on average, and a compound carries its elements' errors in proportion.", "The states at the Fermi level are averaged over about 0.1 eV.", "A label such as Ti1 counts that element's sites, in the structure's order.", "The formation energy is relative to ω-Ti (lower in r²SCAN than its usual form), fcc Cu and rhombohedral Sb.", "Our list of phases has no other structure of this formula, so none was compared.", "r²SCAN can give a metal moments that are too large, or that the real one lacks, and can choose the wrong order."], "values": {"formation_energy_eV_per_atom": -0.288, "energy_above_hull_meV_per_atom": 66, "cohesive_energy_eV_per_atom": 4.51, "band_gap_eV": 0.0, "states_at_fermi_level_per_eV_per_atom": 0.77, "unenhanced_sommerfeld_coefficient_mJ_per_K2_per_mol_of_atoms": 1.81, "density_g_per_cm3": 6.05, "volume_Å3_per_atom": 17.23, "magnetic_order": "antiferromagnetic", "kind_of_order_is_decided_in_this_method": true, "net_moment_μB_per_formula_unit": 0.0, "formation_energy_with_spin_orbit_eV_per_atom": -0.287, "band_gap_with_spin_orbit_eV": 0.0, "states_at_fermi_level_with_spin_orbit_per_eV_per_atom": 0.77, "dimensions_of_bonding": 3, "is_polar": false, "nearest_neighbours_Å": {"Ti–Cu": 2.61, "Ti–Ti": 2.69, "Ti–Sb": 2.82}, "neighbours": {"Ti1": "1 Cu at 2.68 Å, 10 Ti at 2.69 to 3.42 Å and 2 Sb at 2.84 Å [1 more Cu at 3.31 Å]", "Ti2": "1 Cu at 2.61 Å, 8 Ti at 2.69 to 3.33 Å and 3 Sb (2 at 2.83 and 1 at 2.87 Å)", "Ti3": "10 Ti (7 at 2.77 to 2.97 and 3 at 3.33 to 3.42 Å) and 4 Sb (1 at 2.82, 2 at 3.05 and 1 at 3.10 Å)", "Ti4": "2 Cu at 2.78 Å, 9 Ti at 2.79 to 3.17 Å and 2 Sb at 2.97 and 2.99 Å", "Cu": "8 Ti (2 at 2.61, 2 at 2.68 and 4 at 2.78 Å) [cube]", "Sb": "11 Ti at 2.82 to 3.10 Å"}, "shortest_distances_of_other_pairs_Å": {"Cu–Sb": 3.4}, "lowest_mixture_of_other_formulas": [{"formula": "Ti3Sb", "space_group": "Pm-3n", "share_of_atoms": 0.727, "formation_energy_eV_per_atom": -0.444, "structure_is_from": "the Materials Project"}, {"formula": "Ti2Cu", "space_group": "I4/mmm", "share_of_atoms": 0.273, "formation_energy_eV_per_atom": -0.117, "structure_is_from": "the Materials Project"}], "energy_above_that_mixture_meV_per_atom": 66}, "structure": {"cell": {"a": 15.376, "b": 4.574, "c": 5.389, "beta": 89.82}, "sites": [["Ti", "4i", 0.0846, 0, 0.565], ["Ti", "4i", 0.1644, 0, 0.1211], ["Ti", "4i", 0.27, 0, 0.6592], ["Ti", "4i", 0.4585, 0, 0.7307], ["Cu", "2a", 0, 0, 0], ["Sb", "4i", 0.3494, 0, 0.1867]], "relaxed_in": "r²SCAN", "before_relaxation": {"source": "a calculated one from the Alexandria database", "space_group": "C2/m", "cell": {"a": 15.303, "b": 4.618, "c": 5.385, "beta": 90.22}, "sites": [["Ti", "4i", 0.0834, 0, 0.5721], ["Ti", "4i", 0.1629, 0, 0.1197], ["Ti", "4i", 0.2689, 0, 0.6574], ["Ti", "4i", 0.4563, 0, 0.7279], ["Cu", "2a", 0, 0, 0], ["Sb", "4i", 0.3484, 0, 0.1853]]}}, "run_times": {"relaxation_and_ground_state": ["The learned potential PET-MAD, first guess at the structure, which DFT may not use (11 atoms): 11 s on 4 vCPUs (Intel Xeon).", "r²SCAN single point, 2 runs (11 atoms): 18 s (240 k-points, light settings) and 20 s (60 k-points, spin-polarised) on 4 vCPUs (AMD EPYC).", "r²SCAN single point, 17 runs (spin-polarised): from 15 s (11 atoms, 240 k-points, light settings) to 91 s (22 atoms, 144 k-points, light settings) on 16 vCPUs (AMD EPYC), summing to 11 min.", "r²SCAN relaxation, 2 runs (spin-polarised): 67 s (11 atoms, 192 k-points, 7 steps) and 67 s (22 atoms, 96 k-points, 9 steps) on 16 vCPUs (AMD EPYC).", "r²SCAN single point with band energies (22 atoms, 252 k-points, bands at 176 k-points, spin-polarised): 1.7 min on 16 vCPUs (AMD EPYC).", "r²SCAN single point with density of states (22 atoms, 70 k-points, 560-point k-mesh for the density of states, spin-polarised): 54 s on 16 vCPUs (AMD EPYC).", "r²SCAN+SOC single point with density of states (22 atoms, 70 k-points, 560-point k-mesh for the density of states): 4.4 min on 16 vCPUs (AMD EPYC).", "Together these used 5.5 vCPU-hours."]}}